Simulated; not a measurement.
{"material": "amorphous PrYO₃ on Ge", "family": "amorphous insulators on silicon, germanium and other cubic channels", "design": {"channel": "Ge", "host": "Y", "guest": "Pr", "share": 0.5, "nitrogen": 0}, "what": "one periodic stack of amorphous PrYO₃ and Ge(001), with two interfaces", "formula": "Pr23Y23Ge88O85", "method": "A stack is periodic, with two abrupt interfaces on Ge(001), and has no native oxide, interlayer, hydrogen or fixed charge. The insulator has just enough extra anions to take the electrons of the faces' cut bonds. The insulator was melted and quenched between the faces by the learned potential PET-MAD, with every mass set to 25 u, under restraints that keep the channel whole, its back bonds free of anions, the anions apart and the film unpolarised. Then r²SCAN relaxed it for up to about eight steps at one k-point, with the channel's inner planes held, and lined up the two sides by the potentials at their atoms. The insulator's edges are medians over 6 cells of the glass alone, which PET-MAD quenched and r²SCAN relaxed. They are from PBE0 with 1/ε∞ of exact exchange, in one snapshot of PET-MAD's zero-point and 300 K vibrations. The channel's edges are HSE06's at r²SCAN's lattice, with the valence edge raised as spin–orbit coupling raises r²SCAN's. The code is our DFT code, but for the channel's lattice and spin–orbit shift and the glass's ε∞, which are VASP's.", "check_against_measurements": {"summary": "This method failed its check, against internal photoemission from one group on 12 channels and photoemission from seven groups on silicon. Between channels, a change in the insulator's conduction edge over the channel's valence edge was 0.68 eV off (root mean square), where 0.5 was allowed and predicting no change gives 0.70. A change of insulator was 0.69 eV off for electrons, against 0.64, and 0.87 for holes, against 0.92. Without silica, both were about twice as far off as predicting no change. Against internal photoemission, the conduction edges of insulators other than silica lay 0.5 eV too low on silicon, on average, and 0.5 eV too high on germanium. Barriers for holes were 0.7 eV too high on average, and Al₂O₃'s and HfO₂'s on silicon 0.9 to 2.3 eV too high. Nine of the alloy channels weren't compared, SiGe among them. The channel's gap, which the barrier for electrons subtracts, is unchecked, as are the density, the permittivity and the bonds.", "properties": {}}, "known_limit": "Where our DFT code holds a lanthanide's 4f shell in the core, it uses pslibrary's PAW files with an added f projector. That projector was set by agreement with VASP, so a repeat in VASP isn't wholly independent.", "caveats": ["The potential feels no long-range field, and it sets where the ions near the interface end up, and so the interface's dipole. Melting eight pairs again in r²SCAN moved their mean barriers by up to 0.7 eV, and the standard errors leave that out.", "A stack has a gap if r²SCAN gives it over 0.3 eV at its one k-point. The others are averaged in, and the mean is unsound if they are the majority.", "The learned potential treated Pr as La. DFT has Pr with its 4f shell in the core, so the edges leave out any 4f levels.", "By our own rule, a cell is partly crystallised if its cations' strongest Bragg peak is over half a perfect crystal's. Glassy ones have 0.15 to 0.4 of it, and some lie between.", "The hybrid's gaps of these glasses can miss those of real films by about 2 eV either way. Silica's is 9.9 eV against a measured 8.9 (Afanas'ev and Stesmans, 2000)."], "this_stack": {"electron_barrier_ev": 3.008, "hole_barrier_ev": 1.755, "r2scan_gap_at_one_k_point_ev": 0.767}, "mean_of_all_stacks": {"electron_barrier_ev": 2.658, "hole_barrier_ev": 2.106, "percent_with_a_gap": 90.0}, "partly_crystallised": false, "strongest_bragg_peak_of_the_cations": 0.224, "mean_atom_of_the_channel_faces": {"bonds_to_insulator_anions": 2.0, "bonds_to_insulator_cations": 0.0, "bonds_along_the_face": 0.0, "share_with_under_four_bonds": 0.0}, "largest_force_left_ev_angstrom": 0.047, "quench_ps": 13.8, "structure_from_learned_potential": {"lattice_angstrom": [[11.361, 0.0, 0.0], [0.0, 11.361, 0.0], [0.0, 0.0, 32.62]], "sites_fractional": [["Ge", 0.9737, 0.9724, 0.4395], ["Ge", 0.2661, 0.2561, 0.4406], ["Ge", 0.0182, 0.5152, 0.4332], ["Ge", 0.2313, 0.7394, 0.4337], ["Ge", 0.5031, 0.018, 0.4374], ["Ge", 0.7273, 0.2176, 0.4447], ["Ge", 0.4883, 0.4777, 0.4415], ["Ge", 0.7629, 0.7461, 0.4383], ["Ge", 0.1255, 0.3646, 0.3951], ["Ge", 0.372, 0.1269, 0.3918], ["Ge", 0.1167, 0.8758, 0.3918], ["Ge", 0.3805, 0.622, 0.3958], ["Ge", 0.6276, 0.3664, 0.3973], ["Ge", 0.8664, 0.1168, 0.3967], ["Ge", 0.6216, 0.8703, 0.3975], ["Ge", 0.8749, 0.6213, 0.3907], ["Ge", 0.9951, 0.2441, 0.3516], ["Ge", 0.2471, 0.9993, 0.3493], ["Ge", 0.9972, 0.7489, 0.3476], ["Ge", 0.2501, 0.4969, 0.351], ["Ge", 0.5011, 0.2508, 0.3495], ["Ge", 0.7448, 0.9949, 0.3506], ["Ge", 0.5, 0.749, 0.3509], ["Ge", 0.7463, 0.494, 0.3503], ["Ge", 0.125, 0.125, 0.3047], ["Ge", 0.375, 0.375, 0.3047], ["Ge", 0.125, 0.625, 0.3047], ["Ge", 0.375, 0.875, 0.3047], ["Ge", 0.625, 0.125, 0.3047], ["Ge", 0.875, 0.375, 0.3047], ["Ge", 0.625, 0.625, 0.3047], ["Ge", 0.875, 0.875, 0.3047], ["Ge", 0.0, 0.0, 0.2612], ["Ge", 0.25, 0.25, 0.2612], ["Ge", 0.0, 0.5, 0.2612], ["Ge", 0.25, 0.75, 0.2612], ["Ge", 0.5, 0.0, 0.2612], ["Ge", 0.75, 0.25, 0.2612], ["Ge", 0.5, 0.5, 0.2612], ["Ge", 0.75, 0.75, 0.2612], ["Ge", 0.125, 0.375, 0.2177], ["Ge", 0.375, 0.125, 0.2177], ["Ge", 0.125, 0.875, 0.2177], ["Ge", 0.375, 0.625, 0.2177], ["Ge", 0.625, 0.375, 0.2177], ["Ge", 0.875, 0.125, 0.2177], ["Ge", 0.625, 0.875, 0.2177], ["Ge", 0.875, 0.625, 0.2177], ["Ge", 0.0, 0.25, 0.1741], ["Ge", 0.25, 0.0, 0.1741], ["Ge", 0.0, 0.75, 0.1741], ["Ge", 0.25, 0.5, 0.1741], ["Ge", 0.5, 0.25, 0.1741], ["Ge", 0.75, 0.0, 0.1741], ["Ge", 0.5, 0.75, 0.1741], ["Ge", 0.75, 0.5, 0.1741], ["Ge", 0.125, 0.125, 0.1306], ["Ge", 0.375, 0.375, 0.1306], ["Ge", 0.125, 0.625, 0.1306], ["Ge", 0.375, 0.875, 0.1306], ["Ge", 0.625, 0.125, 0.1306], ["Ge", 0.875, 0.375, 0.1306], ["Ge", 0.625, 0.625, 0.1306], ["Ge", 0.875, 0.875, 0.1306], ["Ge", 0.0054, 0.998, 0.0846], ["Ge", 0.2534, 0.2482, 0.0859], ["Ge", 0.9992, 0.504, 0.0872], ["Ge", 0.2564, 0.7452, 0.0854], ["Ge", 0.5004, 1.0, 0.0879], ["Ge", 0.7564, 0.2483, 0.0872], ["Ge", 0.505, 0.498, 0.0837], ["Ge", 0.7535, 0.7481, 0.0853], ["Ge", 0.124, 0.3767, 0.0458], ["Ge", 0.3889, 0.1299, 0.0428], ["Ge", 0.1443, 0.8816, 0.0413], ["Ge", 0.3734, 0.6154, 0.0381], ["Ge", 0.6527, 0.3845, 0.042], ["Ge", 0.8788, 0.1263, 0.0419], ["Ge", 0.6217, 0.8734, 0.0447], ["Ge", 0.8929, 0.6387, 0.0404], ["Ge", 0.9894, 0.2724, 0.0004], ["Ge", 0.2858, 0.9939, 0.9961], ["Ge", 0.0442, 0.7431, 0.996], ["Ge", 0.2228, 0.5013, 0.9955], ["Ge", 0.5404, 0.2403, 0.0037], ["Ge", 0.7356, 0.0104, 0.0024], ["Ge", 0.4859, 0.7655, 0.9991], ["Ge", 0.7988, 0.4949, 0.9952], ["O", 0.8031, 0.5336, 0.7971], ["O", 0.7547, 0.5982, 0.6853], ["O", 0.7172, 0.1739, 0.5943], ["Y", 0.0866, 0.0841, 0.6237], ["Y", 0.0795, 0.361, 0.5804], ["Pr", 0.3393, 0.7922, 0.7978], ["Pr", 0.1751, 0.7429, 0.7103], ["O", 0.0897, 0.4929, 0.6261], ["O", 0.6867, 0.5105, 0.5801], ["O", 0.6057, 0.1235, 0.4618], ["Y", 0.0803, 0.7404, 0.8835], ["Pr", 0.4051, 0.9116, 0.8979], ["O", 0.7902, 0.2491, 0.7643], ["Pr", 0.5005, 0.945, 0.7177], ["O", 0.9518, 0.7484, 0.6436], ["O", 0.9916, 0.9293, 0.7301], ["O", 0.2257, 0.5331, 0.7], ["Y", 0.8548, 0.1315, 0.5479], ["Pr", 0.3659, 0.1881, 0.6582], ["O", 0.3713, 0.3715, 0.4547], ["O", 0.2147, 0.9292, 0.7646], ["O", 0.5763, 0.7811, 0.7774], ["O", 0.2506, 0.1999, 0.4907], ["O", 0.8491, 0.9869, 0.8032], ["O", 0.4218, 0.3878, 0.659], ["Y", 0.1444, 0.6193, 0.52], ["O", 0.3904, 0.7636, 0.717], ["O", 0.4114, 0.4072, 0.8831], ["O", 0.5021, 0.3292, 0.7881], ["O", 0.6661, 0.1368, 0.8431], ["O", 0.7962, 0.0343, 0.6722], ["O", 0.8798, 0.7117, 0.8822], ["Pr", 0.5771, 0.3587, 0.6113], ["O", 0.4299, 0.9891, 0.4843], ["Pr", 0.6795, 0.9463, 0.6208], ["Pr", 0.8515, 0.7878, 0.7005], ["O", 0.0561, 0.218, 0.9558], ["O", 0.4371, 0.9321, 0.832], ["Y", 0.5586, 0.6607, 0.6872], ["Y", 0.081, 0.8006, 0.5973], ["O", 0.905, 0.3891, 0.9746], ["O", 0.9652, 0.2064, 0.5944], ["Pr", 0.0147, 0.5669, 0.7887], ["Y", 0.858, 0.0744, 0.7364], ["O", 0.2117, 0.4472, 0.5411], ["Pr", 0.598, 0.5906, 0.7978], ["O", 0.8606, 0.1191, 0.894], ["O", 0.9732, 0.4937, 0.4836], ["O", 0.0885, 0.5424, 0.8783], ["Pr", 0.2925, 0.5536, 0.6238], ["Y", 0.3297, 0.2482, 0.9238], ["Pr", 0.5504, 0.5042, 0.9234], ["O", 0.5526, 0.5205, 0.7336], ["O", 0.0257, 0.8167, 0.9494], ["O", 0.4441, 0.4816, 0.5763], ["O", 0.3889, 0.8799, 0.979], ["Y", 0.2828, 0.5353, 0.8555], ["O", 0.4785, 0.3227, 0.9639], ["O", 0.505, 0.9125, 0.569], ["O", 0.1857, 0.2524, 0.6261], ["Y", 0.8052, 0.4315, 0.723], ["Y", 0.0636, 0.3687, 0.9067], ["O", 0.9927, 0.6927, 0.5514], ["O", 0.2335, 0.4173, 0.9505], ["Pr", 0.0075, 0.0229, 0.9257], ["O", 0.6374, 0.1264, 0.9802], ["O", 0.1059, 0.7419, 0.8144], ["O", 0.4715, 0.1393, 0.8983], ["Y", 0.532, 0.2762, 0.8496], ["O", 0.7515, 0.5604, 0.9493], ["Pr", 0.131, 0.2841, 0.8022], ["O", 0.0034, 0.1621, 0.6854], ["Y", 0.6018, 0.2262, 0.742], ["Y", 0.3826, 0.3693, 0.5269], ["Pr", 0.2258, 0.9905, 0.5097], ["O", 0.4698, 0.6854, 0.627], ["O", 0.1372, 0.6152, 0.4475], ["O", 0.6421, 0.631, 0.8753], ["O", 0.6238, 0.9104, 0.8917], ["O", 0.2043, 0.4672, 0.7986], ["O", 0.5483, 0.7161, 0.9532], ["Y", 0.0882, 0.3738, 0.688], ["Y", 0.832, 0.2155, 0.6488], ["O", 0.5309, 0.4916, 0.4934], ["Y", 0.1467, 0.0749, 0.7248], ["O", 0.0733, 0.937, 0.8694], ["O", 0.2926, 0.733, 0.8767], ["O", 0.6836, 0.3008, 0.6849], ["O", 0.2146, 0.2654, 0.7304], ["Pr", 0.8232, 0.5134, 0.8679], ["O", 0.9955, 0.4048, 0.7462], ["O", 0.3971, 0.5947, 0.8059], ["O", 0.9519, 0.9616, 0.5806], ["O", 0.2343, 0.7903, 0.4849], ["O", 0.9084, 0.4325, 0.564], ["O", 0.665, 0.3821, 0.8814], ["O", 0.1976, 0.2771, 0.8755], ["O", 0.9006, 0.3956, 0.666], ["O", 0.2109, 0.7551, 0.6456], ["Pr", 0.8727, 0.5657, 0.6205], ["O", 0.8722, 0.8555, 0.455], ["O", 0.9583, 0.338, 0.8493], ["O", 0.7856, 0.9485, 0.9559], ["O", 0.2288, 0.0207, 0.6672], ["O", 0.0273, 0.1229, 0.7834], ["O", 0.6441, 0.8307, 0.6821], ["O", 0.0207, 0.0148, 0.4889], ["Pr", 0.5544, 0.6646, 0.5625], ["O", 0.7279, 0.9974, 0.5348], ["Y", 0.0387, 0.9236, 0.8006], ["Pr", 0.6518, 0.9338, 0.8151], ["Pr", 0.3608, 0.8777, 0.6181], ["Y", 0.676, 0.0872, 0.9094], ["O", 0.7355, 0.6827, 0.4872], ["Pr", 0.8461, 0.8297, 0.5331], ["Y", 0.5507, 0.0663, 0.5338], ["O", 0.2034, 0.9716, 0.5789], ["O", 0.2407, 0.7014, 0.5688], ["O", 0.1285, 0.6189, 0.9788], ["O", 0.991, 0.6695, 0.7321], ["O", 0.2565, 0.0531, 0.9469], ["O", 0.6562, 0.0391, 0.7514], ["O", 0.4925, 0.0121, 0.6484], ["Pr", 0.3613, 0.4397, 0.742], ["Pr", 0.7868, 0.47, 0.5144], ["O", 0.7226, 0.7623, 0.5843], ["Y", 0.8509, 0.1799, 0.8279], ["Y", 0.7257, 0.7621, 0.9176], ["O", 0.4408, 0.1434, 0.72], ["O", 0.4719, 0.2291, 0.5609], ["O", 0.7836, 0.2582, 0.4937]]}, "structure_after_r2scan": {"lattice_angstrom": [[11.361, 0.0, 0.0], [0.0, 11.361, 0.0], [0.0, 0.0, 32.62]], "sites_fractional": [["Ge", 0.9736, 0.9721, 0.4374], ["Ge", 0.265, 0.2565, 0.438], ["Ge", 0.0105, 0.5162, 0.4318], ["Ge", 0.223, 0.7376, 0.4328], ["Ge", 0.5015, 0.0222, 0.4355], ["Ge", 0.7222, 0.2238, 0.4427], ["Ge", 0.4817, 0.48, 0.4404], ["Ge", 0.7655, 0.7505, 0.4361], ["Ge", 0.1211, 0.3661, 0.395], ["Ge", 0.3721, 0.1286, 0.3897], ["Ge", 0.1157, 0.876, 0.3902], ["Ge", 0.376, 0.6251, 0.3958], ["Ge", 0.6246, 0.3722, 0.3964], ["Ge", 0.8643, 0.1185, 0.3966], ["Ge", 0.6208, 0.8724, 0.3972], ["Ge", 0.8745, 0.6249, 0.3886], ["Ge", 0.9944, 0.2442, 0.3508], ["Ge", 0.2475, 0.9993, 0.3481], ["Ge", 0.998, 0.7499, 0.3461], ["Ge", 0.2486, 0.4966, 0.3508], ["Ge", 0.5021, 0.2526, 0.3484], ["Ge", 0.7447, 0.9956, 0.3501], ["Ge", 0.4994, 0.7493, 0.3504], ["Ge", 0.7462, 0.4959, 0.349], ["Ge", 0.125, 0.125, 0.3047], ["Ge", 0.375, 0.375, 0.3047], ["Ge", 0.125, 0.625, 0.3047], ["Ge", 0.375, 0.875, 0.3047], ["Ge", 0.625, 0.125, 0.3047], ["Ge", 0.875, 0.375, 0.3047], ["Ge", 0.625, 0.625, 0.3047], ["Ge", 0.875, 0.875, 0.3047], ["Ge", 0.0, 0.0, 0.2612], ["Ge", 0.25, 0.25, 0.2612], ["Ge", 0.0, 0.5, 0.2612], ["Ge", 0.25, 0.75, 0.2612], ["Ge", 0.5, 0.0, 0.2612], ["Ge", 0.75, 0.25, 0.2612], ["Ge", 0.5, 0.5, 0.2612], ["Ge", 0.75, 0.75, 0.2612], ["Ge", 0.125, 0.375, 0.2177], ["Ge", 0.375, 0.125, 0.2177], ["Ge", 0.125, 0.875, 0.2177], ["Ge", 0.375, 0.625, 0.2177], ["Ge", 0.625, 0.375, 0.2177], ["Ge", 0.875, 0.125, 0.2177], ["Ge", 0.625, 0.875, 0.2177], ["Ge", 0.875, 0.625, 0.2177], ["Ge", 0.0, 0.25, 0.1741], ["Ge", 0.25, 0.0, 0.1741], ["Ge", 0.0, 0.75, 0.1741], ["Ge", 0.25, 0.5, 0.1741], ["Ge", 0.5, 0.25, 0.1741], ["Ge", 0.75, 0.0, 0.1741], ["Ge", 0.5, 0.75, 0.1741], ["Ge", 0.75, 0.5, 0.1741], ["Ge", 0.125, 0.125, 0.1306], ["Ge", 0.375, 0.375, 0.1306], ["Ge", 0.125, 0.625, 0.1306], ["Ge", 0.375, 0.875, 0.1306], ["Ge", 0.625, 0.125, 0.1306], ["Ge", 0.875, 0.375, 0.1306], ["Ge", 0.625, 0.625, 0.1306], ["Ge", 0.875, 0.875, 0.1306], ["Ge", 0.0033, 0.9995, 0.0848], ["Ge", 0.2514, 0.249, 0.0861], ["Ge", 0.9976, 0.5042, 0.0871], ["Ge", 0.2537, 0.7466, 0.0855], ["Ge", 0.4989, 0.0002, 0.0876], ["Ge", 0.7539, 0.2498, 0.0871], ["Ge", 0.5027, 0.4996, 0.0838], ["Ge", 0.7513, 0.7493, 0.0852], ["Ge", 0.121, 0.3759, 0.0452], ["Ge", 0.3825, 0.1276, 0.0422], ["Ge", 0.1397, 0.8813, 0.0411], ["Ge", 0.3683, 0.616, 0.0378], ["Ge", 0.6456, 0.3827, 0.0414], ["Ge", 0.8743, 0.1256, 0.0413], ["Ge", 0.6187, 0.8734, 0.0436], ["Ge", 0.8868, 0.6357, 0.0397], ["Ge", 0.9871, 0.27, 0.9995], ["Ge", 0.282, 0.9901, 0.9946], ["Ge", 0.0358, 0.7447, 0.9963], ["Ge", 0.2133, 0.5042, 0.9945], ["Ge", 0.5298, 0.2408, 0.0033], ["Ge", 0.7272, 0.0142, 0.0009], ["Ge", 0.4805, 0.7651, 0.9988], ["Ge", 0.7926, 0.4908, 0.9944], ["O", 0.7844, 0.5342, 0.7993], ["O", 0.7327, 0.6014, 0.6838], ["O", 0.6926, 0.1665, 0.592], ["Y", 0.0671, 0.0908, 0.6227], ["Y", 0.0584, 0.3675, 0.5805], ["Pr", 0.2982, 0.7886, 0.7999], ["Pr", 0.1506, 0.7461, 0.7099], ["O", 0.0681, 0.502, 0.6253], ["O", 0.6651, 0.5132, 0.5795], ["O", 0.5975, 0.134, 0.4576], ["Y", 0.0625, 0.7413, 0.884], ["Pr", 0.391, 0.9174, 0.8951], ["O", 0.7634, 0.2552, 0.7633], ["Pr", 0.4793, 0.9448, 0.7187], ["O", 0.9291, 0.7543, 0.6423], ["O", 0.9604, 0.9343, 0.7298], ["O", 0.2033, 0.5395, 0.7001], ["Y", 0.8366, 0.131, 0.5471], ["Pr", 0.3377, 0.1959, 0.6641], ["O", 0.3638, 0.3761, 0.4524], ["O", 0.1824, 0.9228, 0.7616], ["O", 0.6072, 0.7833, 0.7678], ["O", 0.2481, 0.1967, 0.487], ["O", 0.8267, 0.9943, 0.8038], ["O", 0.4024, 0.3931, 0.6588], ["Y", 0.1256, 0.6224, 0.5203], ["O", 0.3681, 0.7576, 0.7257], ["O", 0.3958, 0.4077, 0.884], ["O", 0.4667, 0.3249, 0.7877], ["O", 0.6448, 0.1406, 0.8418], ["O", 0.772, 0.0384, 0.6714], ["O", 0.8638, 0.71, 0.8825], ["Pr", 0.5532, 0.361, 0.6102], ["O", 0.4264, 0.9924, 0.4814], ["Pr", 0.6493, 0.9509, 0.6219], ["Pr", 0.8259, 0.7936, 0.6995], ["O", 0.0496, 0.2137, 0.9543], ["O", 0.4199, 0.924, 0.8273], ["Y", 0.543, 0.6628, 0.6903], ["Y", 0.0593, 0.8049, 0.5965], ["O", 0.9002, 0.3857, 0.9747], ["O", 0.9434, 0.2113, 0.5935], ["Pr", 0.9901, 0.5721, 0.7888], ["Y", 0.8315, 0.0805, 0.7351], ["O", 0.1879, 0.4459, 0.5381], ["Pr", 0.5879, 0.6082, 0.7979], ["O", 0.8418, 0.1275, 0.8931], ["O", 0.9528, 0.4975, 0.4801], ["O", 0.0714, 0.5429, 0.879], ["Pr", 0.2719, 0.5609, 0.6261], ["Y", 0.3117, 0.2494, 0.9226], ["Pr", 0.5392, 0.4983, 0.9236], ["O", 0.5469, 0.5164, 0.736], ["O", 0.0102, 0.8194, 0.9505], ["O", 0.4183, 0.4891, 0.5756], ["O", 0.3866, 0.879, 0.9769], ["Y", 0.2662, 0.5343, 0.8561], ["O", 0.4659, 0.3192, 0.9631], ["O", 0.4801, 0.9217, 0.5677], ["O", 0.1618, 0.2595, 0.6275], ["Y", 0.7791, 0.4349, 0.7221], ["Y", 0.0466, 0.3664, 0.904], ["O", 0.9739, 0.7001, 0.5497], ["O", 0.2202, 0.4191, 0.9499], ["Pr", 0.984, 0.0228, 0.9252], ["O", 0.6267, 0.1283, 0.9795], ["O", 0.0863, 0.7445, 0.8151], ["O", 0.4505, 0.1381, 0.8963], ["Y", 0.5104, 0.279, 0.8483], ["O", 0.7421, 0.5507, 0.9483], ["Pr", 0.1045, 0.2944, 0.7976], ["O", 0.9789, 0.164, 0.6842], ["Y", 0.5742, 0.2324, 0.7412], ["Y", 0.364, 0.3774, 0.526], ["Pr", 0.2232, 0.9893, 0.5092], ["O", 0.4469, 0.6931, 0.63], ["O", 0.1312, 0.6131, 0.4467], ["O", 0.6255, 0.6291, 0.8748], ["O", 0.605, 0.9129, 0.8907], ["O", 0.1847, 0.4802, 0.798], ["O", 0.5427, 0.7073, 0.9543], ["Y", 0.0685, 0.3803, 0.6875], ["Y", 0.8097, 0.2178, 0.6473], ["O", 0.5217, 0.4981, 0.4921], ["Y", 0.1189, 0.0747, 0.7243], ["O", 0.0503, 0.9376, 0.869], ["O", 0.2725, 0.737, 0.8763], ["O", 0.6601, 0.3017, 0.6825], ["O", 0.1933, 0.2674, 0.7282], ["Pr", 0.8053, 0.5099, 0.8686], ["O", 0.976, 0.4055, 0.7471], ["O", 0.3842, 0.5969, 0.8069], ["O", 0.9279, 0.9663, 0.5764], ["O", 0.2266, 0.7926, 0.483], ["O", 0.8915, 0.4412, 0.5633], ["O", 0.6492, 0.3755, 0.8824], ["O", 0.1835, 0.2837, 0.8725], ["O", 0.879, 0.3989, 0.6657], ["O", 0.1908, 0.7601, 0.6447], ["Pr", 0.8523, 0.5689, 0.6209], ["O", 0.8732, 0.8574, 0.4547], ["O", 0.9398, 0.3434, 0.8475], ["O", 0.7752, 0.9547, 0.9539], ["O", 0.2036, 0.0227, 0.6663], ["O", 0.0057, 0.1248, 0.7824], ["O", 0.6199, 0.8346, 0.68], ["O", 0.0312, 0.0183, 0.484], ["Pr", 0.5284, 0.6675, 0.5662], ["O", 0.7115, 0.0028, 0.5265], ["Y", 0.0104, 0.9252, 0.7998], ["Pr", 0.6315, 0.9405, 0.8128], ["Pr", 0.3352, 0.8878, 0.6184], ["Y", 0.6581, 0.0931, 0.9077], ["O", 0.7302, 0.683, 0.483], ["Pr", 0.8203, 0.8308, 0.5333], ["Y", 0.5384, 0.0735, 0.5338], ["O", 0.1823, 0.9755, 0.5779], ["O", 0.2226, 0.7047, 0.5677], ["O", 0.123, 0.6242, 0.978], ["O", 0.9654, 0.6772, 0.733], ["O", 0.2474, 0.0479, 0.946], ["O", 0.6324, 0.046, 0.7508], ["O", 0.4648, 0.0199, 0.65], ["Pr", 0.3436, 0.4602, 0.7466], ["Pr", 0.7673, 0.4765, 0.5138], ["O", 0.6988, 0.7691, 0.584], ["Y", 0.8296, 0.1849, 0.8266], ["Y", 0.7082, 0.7619, 0.9154], ["O", 0.4155, 0.1389, 0.7241], ["O", 0.4583, 0.2404, 0.5581], ["O", 0.7719, 0.2677, 0.4917]]}, "definitions": "The barrier for holes is the channel's valence edge less the insulator's, and that for electrons is the insulator's conduction edge less the channel's. By our own rule, the glass's valence edge passes over one filled level for every 20 anions, which in oxides usually puts it 0.2 to 0.7 eV under the highest, and with nitrogen can put it further. Its conduction edge passes over up to as many empty levels that are spread over fewer than ten atoms.", "run_times": ["r²SCAN and HSE06 on the channel's crystal in our DFT code (8 atoms): 44 s on 16 vCPUs (Intel Xeon).", "melt, quench and vibrations of the glass with PET-MAD, 6 runs (95 atoms): 1,879 to 1,915 s each on 4 vCPUs (AMD EPYC).", "r²SCAN relaxation of the glass in our DFT code, 6 runs (95 atoms): 164 to 748 s each on 16 vCPUs (AMD EPYC, Intel Xeon).", "levels of the glass in our DFT code, once with HSE06 and twice with dielectric-dependent PBE0, 6 runs (95 atoms): 259 to 414 s each on 16 vCPUs (AMD EPYC).", "melt and quench of the insulator on the channel with PET-MAD, 10 runs (219 atoms): 438 to 1,446 s each on 16 vCPUs (AMD EPYC, Intel Xeon).", "r²SCAN relaxation of the stack in our DFT code, 10 runs (219 atoms): 310 to 546 s each on 16 vCPUs (AMD EPYC, Intel Xeon)."]}